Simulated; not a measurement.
{"formula": "LaHfBi3", "space_group": "Pbcm", "property": "relaxed structure and formation energy", "method": {"name": "r²SCAN+rVV10", "program": "dft"}, "notes": ["A learned potential took the relaxation's first steps, and DFT finished it. No distortion of lower symmetry was looked for, except any that an order of spins or orbitals brings, so the crystal may be unstable against one.", "The values with spin–orbit coupling rest on a further run, with no atom moved. All the others leave it out.", "The hull is built from a list of measured and predicted phases of these elements, in the same method. Most of those were relaxed by a learned potential and then loosely by DFT, which in a few left the potential's cell as it was.", "In our tests the cohesive energies of 22 transition metals missed by 0.4 eV per atom on average, and a compound carries its elements' errors in proportion.", "Without spin–orbit coupling, which lowers free atoms of Tl, Pb, Bi and Po, the cohesive energy is too high.", "The states at the Fermi level are averaged over about 0.1 eV.", "A label such as Bi1 counts that element's sites, in the structure's order.", "The formation energy is relative to double hcp La, hcp Hf and rhombohedral Bi.", "Our list of phases has no other structure of this formula, so none was compared."], "values": {"formation_energy_eV_per_atom": -0.655, "energy_above_hull_meV_per_atom": 23, "cohesive_energy_eV_per_atom": 4.37, "band_gap_eV": 0.0, "states_at_fermi_level_per_eV_per_atom": 0.4, "unenhanced_sommerfeld_coefficient_mJ_per_K2_per_mol_of_atoms": 0.94, "density_g_per_cm3": 10.42, "volume_Å3_per_atom": 30.1, "magnetic_order": "none", "formation_energy_with_spin_orbit_eV_per_atom": -0.649, "band_gap_with_spin_orbit_eV": 0.0, "states_at_fermi_level_with_spin_orbit_per_eV_per_atom": 0.43, "dimensions_of_bonding": 3, "is_polar": false, "nearest_neighbours_Å": {"Hf–Bi": 2.93, "Bi–Bi": 3.25, "La–Bi": 3.39}, "neighbours": {"La": "9 Bi at 3.39 to 3.56 Å", "Hf": "6 Bi (2 at 2.93, 2 at 2.97 and 2 at 3.02 Å) and 2 Hf at 3.25 Å", "Bi1": "4 Bi (2 at 3.25 and 2 at 3.32 Å) and 4 La (2 at 3.46 and 2 at 3.47 Å)", "Bi2": "2 Hf at 3.02 Å (65° apart), 4 La (2 at 3.44, 1 at 3.46 and 1 at 3.56 Å) and 1 Bi at 3.47 Å", "Bi3": "4 Hf (2 at 2.93 and 2 at 2.97 Å), 1 La at 3.39 Å and 1 Bi at 3.47 Å"}, "shortest_distances_of_other_pairs_Å": {"La–Hf": 3.96}, "lowest_mixture_of_other_formulas": [{"formula": "La3HfBi5", "space_group": "P6_3/mcm", "share_of_atoms": 0.6, "formation_energy_eV_per_atom": -0.991}, {"formula": "HfBi2", "space_group": "I4/mcm", "share_of_atoms": 0.4, "formation_energy_eV_per_atom": -0.211, "structure_is_from": "Alexandria"}], "energy_above_that_mixture_meV_per_atom": 23}, "structure": {"cell": {"a": 13.94, "b": 6.648, "c": 6.496}, "sites": [["La", "4d", 0.1842, 0.0114, 0.25], ["Hf", "4c", 0.5886, 0.25, 0], ["Bi", "4c", 0.9971, 0.25, 0], ["Bi", "4d", 0.2652, 0.5198, 0.25], ["Bi", "4d", 0.4223, 0.1154, 0.25]], "relaxed_in": "r²SCAN+rVV10", "before_relaxation": {"source": "a calculated one from the Alexandria database", "space_group": "Pbcm", "cell": {"a": 13.974, "b": 6.711, "c": 6.555}, "sites": [["La", "4d", 0.1843, 0.0107, 0.25], ["Hf", "4c", 0.5908, 0.25, 0], ["Bi", "4c", 0.9968, 0.25, 0], ["Bi", "4d", 0.2634, 0.5158, 0.25], ["Bi", "4d", 0.4225, 0.1173, 0.25]]}}, "notes_on_the_results": {"notes": ["No lower state came from starting with parallel or opposed spins."], "on_the_method": {"known_error": "On compounds with a large volume per atom in our tests, it missed measured formation enthalpies by 0.06 eV per atom and volumes by 1.7% on average. Its competing phases and elements may have used any of our builds. Put on one zero, their energies agreed within 0.13 meV per atom in nine of ten, but about one magnetic run in fifty ended in another state."}}, "run_times": {"relaxation_and_ground_state": ["The learned potential PET-MAD, first guess at the structure, which DFT may not use (20 atoms): 13 s on 4 vCPUs (Intel Xeon).", "r²SCAN+rVV10 single point (20 atoms, 18 k-points, spin-polarised): 93 s on 4 vCPUs (Intel Xeon).", "r²SCAN+rVV10 single point, 11 runs: from 7 s (20 atoms, 72 k-points, light settings) to 1.9 min (40 atoms, 30 k-points, spin-polarised, light settings) on 16 vCPUs, summing to 7.9 min.", "r²SCAN+rVV10 relaxation, 2 runs (20 atoms, 5 steps): 35 s (168 k-points) and 86 s (64 k-points) on 16 vCPUs.", "r²SCAN+rVV10 single point with band energies (20 atoms, 72 k-points, bands at 99 k-points): 87 s on 16 vCPUs (Intel Xeon).", "r²SCAN+rVV10 single point with density of states (20 atoms, 75 k-points, 600-point k-mesh for the density of states): 71 s on 16 vCPUs (Intel Xeon).", "r²SCAN+rVV10+SOC single point with density of states (20 atoms, 75 k-points, 600-point k-mesh for the density of states): 3.2 min on 16 vCPUs (Intel Xeon).", "Together these used 4.3 vCPU-hours."]}}